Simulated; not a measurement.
{"title": "As₄(g) → As₄*, on GaP(001)-2×4 with mixed dimers", "sort": "adsorption of a growth species", "process": "epitaxy on GaP from the vapour, or its doping, pretreatment or contamination", "equation": "As₄(g) → As₄*", "surface": "GaP(001)-2×4 with mixed dimers: one Ga–P dimer on a whole layer of paired Ga atoms. It is clean. In the equation, * marks a group on the surface.", "molecules": ["tetraarsenic"], "series": [{"series": "adsorption of a growth species, as the reaction changes (crystal: GaP; face: (001)-2×4 with mixed dimers; cover: none)", "what_changes": "the reaction", "here": "As₄(g) → As₄*"}, {"series": "adsorption of a growth species, as the crystal changes (reaction: As₄(g) → As₄*; face: (001)-2×4 with mixed dimers; cover: none)", "what_changes": "the crystal", "here": "GaP"}, {"series": "adsorption of a growth species, as the face changes (reaction: As₄(g) → As₄*; crystal: GaP; cover: none)", "what_changes": "the face", "here": "(001)-2×4 with mixed dimers"}], "method": {"slab": "The slab has 7 atomic layers, and was built at the bulk's r²SCAN+rVV10 lattice constants. Its lowest two layers are held, as is the underside's ending of H on three dangling bonds in four. The top's reconstruction and cover were chosen, and weren't tested against others. For this record DFT relaxed all but the 56 held atoms of the slab's 124 (Ga₅₀P₅₀H₂₄), in a periodic cell of 15.38 by 15.38 Å at 90° (2.36 nm²) that is 25 Å high. Any DFT that went into making the slab beforehand, as for its lattice constants, was done in our DFT code, another plane-wave PAW code.", "dft": "Plane-wave PAW DFT in VASP 6.6.1, with a cutoff of 500 eV, the single k-point (0.25, 0.25), Gaussian smearing of 0.02 eV and a dipole correction. Each gas is one molecule in a box, at the same cutoff. The PAW datasets are VASP's As_d, Ga_d, H_GW and P_h, whose projectors are applied in real space on slabs. Structures were converged on r²SCAN+rVV10's own forces, to 0.03 eV/Å unless a doubt says otherwise, by our optimiser, in which a learned potential only chooses the next point. Each energy is then a single point from a fresh start, with its total moment held at a whole number. Where a closed shell on a slab had orbitals that polarise easily, or a narrow gap, a start with opposed moments was tried too, and a triplet if that won, if the gap was narrow or, in r²SCAN+rVV10, if one atom had filled and empty levels close together. A molecule with a small gap was tried at other total moments. Other methods began from r²SCAN+rVV10's moments, and on a slab kept an open shell's total. The lowest state is given, and that search can miss a lower one. The values in HSE06-D3(BJ), rev-vdW-DF2 and RPBE are such single points on r²SCAN+rVV10's structures, and not those methods' own minima or saddles. RPBE has no dispersion term, so can put a state that dispersion binds, as it does a large adsorbed molecule, far too high. Short launches in RPBE start each run, seed its spins, and print the charges of r²SCAN+rVV10's orbitals, which they then hold still. Their energies and forces, of which VASP can warn, aren't used.", "search": "Where a state's sites or forms were searched, that was done with the potential PET-MAD (PET-MAD-S 1.6, learned from r²SCAN without spin), with D3(BJ) added. DFT relaxed the lowest few, and its lowest is given, passing over any that were seen to have split or swapped atoms. A lower form may exist."}, "known_errors": ["This sort of step hasn't been checked against measurements. Where 17 of our saddles' energies from the gas were set against experiments, mostly for small molecules on silicon and metals, r²SCAN+rVV10 was off by 0.38 eV on average (70% of their mean size), and too low in 16. On the same structures the error was 0.30 eV (55%) in rev-vdW-DF2, 0.28 eV (51%) in RPBE. These checks, and any counts of repeated searches, are from calculations in our DFT code, another code. On our DFT code's structures for 81 cases, VASP's barriers and energies differed from that code's by a mean 0.016 eV in r²SCAN+rVV10 (1.4% of their mean size), by 0.009 eV or less in HSE06-D3(BJ) and RPBE (under 1%), and by 0.031 eV in rev-vdW-DF2 (3%). In the 38 quickest of 64 cases that were repeated whole, r²SCAN+rVV10's values differed by a median 0.013 eV (1%). But three of those searches ended with another path or site, and had values up to fourfold, or 1.5 eV, apart.", "In our DFT code, a finer k-mesh moved barriers and reaction energies by under 0.01 eV on average (under 1%), and by 0.17 eV at most.", "Energies are electronic ones, extrapolated to no smearing, with no zero-point, thermal or entropy terms and no spin–orbit coupling. They hold for this slab and coverage, and the slab's size wasn't varied for this case."], "values": [{"quantity": "adsorption energy", "definition": "The energy with the molecule in the lowest place that was found, less that of the surface and the molecule apart, so it's negative where it binds. No path from the gas was calculated.", "eV": {"r²SCAN+rVV10": -0.86, "HSE06-D3(BJ)": -1.25, "rev-vdW-DF2": -0.83, "RPBE": 0.08}, "agreement": "The slab's 3 methods with dispersion agree on the sign, and span 0.42 eV, or 49% of r²SCAN+rVV10's value. RPBE, without dispersion, has the opposite sign to r²SCAN+rVV10."}], "notes": ["HSE06-D3(BJ)'s exact exchange is on VASP's coarser grid (PRECFOCK = Fast). "], "states": {"about": "All of these are r²SCAN+rVV10's, unless a key names another method. An atom's number is its place in the cell, and a bonded neighbour is any atom within about 1.3 times the sum of the covalent radii, which at a saddle can be a mere contact. A slab's gap and edges are those of the whole thin slab at its k-points, surface states and underside included, so they aren't the material's own. Those points omit Γ, so they can overstate even the slab's gap, and serve only to compare states. Where a molecule has no bound empty level, its LUMO is a state of its box. The dipole is the whole cell's, and is positive where its positive end is on top. Bader's charges are left out where their basins were doubtful, and on a slab with covalent bonds between like atoms, where their signs can mislead. Hirshfeld's are on another scale, and are usually several times smaller. ", "each": [{"state": "the surface", "formula": "Ga₅₀P₅₀H₂₄", "forms_relaxed_by_dft": 1, "gap_eV": {"r²SCAN+rVV10": 1.48, "HSE06-D3(BJ)": 1.93}, "band_edges_from_the_vacuum_eV": {"r²SCAN+rVV10": {"highest_filled": -4.89, "lowest_empty": -3.42}, "HSE06-D3(BJ)": {"highest_filled": -5.05, "lowest_empty": -3.12}}, "dipole_e_Å": -0.29}, {"state": "As₄ in the gas", "formula": "As₄", "bonded_neighbours_Å": {"As1": "As3 2.42, As2 2.43, As4 2.43", "As2": "As4 2.42, As1 2.43, As3 2.43"}, "hirshfeld_charges_e": {"As1": 0.0, "As2": 0.0}, "homo_lumo_gap_eV": {"r²SCAN+rVV10": 4.6, "HSE06-D3(BJ)": 5.15}}, {"state": "As₄ on the surface", "formula": "Ga₅₀As₄P₅₀H₂₄", "forms_relaxed_by_dft": 8, "bonded_neighbours_Å": {"As125": "As128 2.44, As127 2.44, As126 2.44", "As126": "As125 2.44, As128 2.45, As127 2.46, Ga13 3.03"}, "hirshfeld_charges_e": {"As125": 0.06, "As126": 0.03}, "gap_eV": {"r²SCAN+rVV10": 1.29, "HSE06-D3(BJ)": 1.72}, "band_edges_from_the_vacuum_eV": {"r²SCAN+rVV10": {"highest_filled": -4.79, "lowest_empty": -3.5}, "HSE06-D3(BJ)": {"highest_filled": -4.96, "lowest_empty": -3.24}}, "dipole_e_Å": -0.16, "positions_Å": "Ga13 18.54 9.59 13.66; As125 15.45 10.65 15.15; As126 16.68 8.66 15.86; As127 14.22 8.67 15.88; As128 15.47 10.01 17.51"}]}, "run_times": ["relaxations with the learned potential PET-MAD and D3(BJ) (128 atoms): 240 s on 8 vCPUs (Intel Xeon).", "r²SCAN+rVV10 relaxation in VASP, with the learned potential PET-MAD choosing the steps, 9 runs (124 to 128 atoms): 2,258 to 13,747 s each on 32 vCPUs (AMD EPYC, Intel Xeon).", "r²SCAN+rVV10 single point in VASP, after a rough start in RPBE, 9 runs (124 to 128 atoms): 962 to 5,211 s each on 32 vCPUs (AMD EPYC, Intel Xeon).", "rev-vdW-DF2 single point in VASP, after a rough start in RPBE, 2 runs (124 to 128 atoms): 837 to 912 s each on 16 vCPUs (AMD EPYC).", "RPBE single point in VASP, after a rough start in RPBE, 2 runs (124 to 128 atoms): 665 to 680 s each on 16 vCPUs (AMD EPYC, Intel Xeon).", "HSE06-D3(BJ) single point in VASP, after a rough start in RPBE, 2 runs (124 to 128 atoms): 3,939 to 3,948 s each on 32 vCPUs (AMD EPYC).", "r²SCAN+rVV10 relaxation of a molecule in VASP, with the learned potential PET-MAD choosing the steps (4 atoms): 1,294 s on 8 vCPUs (Intel Xeon).", "r²SCAN+rVV10 single point of a molecule in VASP, after a rough start in RPBE (4 atoms): 124 s on 8 vCPUs (AMD EPYC).", "rev-vdW-DF2 single point of a molecule in VASP, after a rough start in RPBE (4 atoms): 41 s on 8 vCPUs (AMD EPYC).", "RPBE single point of a molecule in VASP, after a rough start in RPBE (4 atoms): 36 s on 8 vCPUs (Intel Xeon).", "HSE06-D3(BJ) single point of a molecule in VASP, after a rough start in RPBE (4 atoms): 40 s on 8 vCPUs (Intel Xeon)."]}